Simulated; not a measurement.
{"step": "AlH2F* → AlH2* + F*", "face": "Rh(111)", "about": "Part of a network of reactions for the thermal atomic layer deposition of Rh on itself. The slab was cut from the crystal at rev-vdW-DF2's lattice (a = 3.811 Å), and is 6.6 Å thick, with its lowest 50% of atoms held. In rev-vdW-DF2's tests of this slab with Cl, CO and an adatom, a finer k-mesh than the energies' moved an energy of adsorption by up to 0.01 eV (0.6%), a wider cell (where the site was the same) by 0.04 eV (2.1%), and more held layers by 0.06 eV (3.0%), where the percentages are of those energies' mean size. The clean slab has no moment in rev-vdW-DF2, but r²SCAN+rVV10 has a magnetic state that is 3 meV an atom lower, which isn't used.", "method": "Plane-wave PAW DFT in our DFT code. rev-vdW-DF2 made the structures and vibrations, from starts that learned potentials proposed, and r²SCAN+rVV10, optB88-vdW and RPBE are single points on those structures. optB88-vdW is close kin to rev-vdW-DF2, so their agreement shows little, and RPBE has no dispersion, so it binds large fragments too weakly. A star marks what is adsorbed. Each fragment is alone in its cell on a clean face, where a film that grows is crowded and rough. Energies are electronic, with no zero-point energy unless they say so. The slab is Rh64, with its lowest 32 atoms held, in a cell of 1.01 nm² by 22.5 Å, with a dipole correction. Its k-mesh is 2×2 shifted for structures and 3×3 shifted for energies, which are extrapolated from a Gaussian smearing of 0.2 eV. Each energy had a search for lower electronic states. rev-vdW-DF2's also tested for a magnet, and the other methods have spin only where it found one. Reactants and products are each at their lowest found, and apart, from runs that aren't among those timed here.", "search": "The learned potential PET-MAD began 36 scans and 80 guesses with the bonds half made, and refined the lowest.", "known_errors": ["Against 9 binding energies of H, O and small molecules on Ru, Rh and Ir, derived from measurements, the mean absolute error was 0.33 eV (29% of the mean size) in rev-vdW-DF2, 0.49 (43%) in r²SCAN+rVV10, 0.33 (29%) in optB88-vdW and 0.29 (25%) in RPBE. In rev-vdW-DF2, all of them were too strong. RPBE's error is mostly that of NH₃ and two alkanes, which it binds too weakly or not at all. In rev-vdW-DF2, 7 differences between them of over 0.2 eV (0.61 on average) were 25% off, and 100% had the right sign. So rev-vdW-DF2 missed our pass mark (0.2 eV and 25%, with differences under 50% off and 85% right in sign). Trends between faces are barely tested. No measured case had a halogen, a precursor or a large ligand, or was on Mo or a compound.", "In all 26 whole reactions that were checked against tabulated enthalpies (of metal halides, carbonyls and RuO₄), all four methods put the way from the gaseous precursor to the film too far uphill, by a mean 1.6 to 1.9 eV a molecule (47% to 57% of the mean size). Their spread doesn't show this error, and how it's shared among the steps is unknown.", "A random 162 steps were searched again on PET-MAD alone, about three times as hard and from another seed. In rev-vdW-DF2 its top was over 0.1 eV lower (about 14% of a typical barrier) in 24, and that much higher in 11. Only 10 of the lower ones were converged saddles that lead to the products, and those were at most 0.5 eV lower.", "As a test of the program alone, VASP made r²SCAN+rVV10 single points on the same structures for 1099 steps of smaller fragments without spin. Its barriers differed from our DFT code's by a mean 0.004 eV (0.6% of their mean size), and by at most 0.03."], "outcome": "Its barrier is unknown, which doesn't show that the step is slow. The search with the potential found no path from these reactants to these products.", "reaction_energy_eV": {"rev-vdW-DF2": 2.23, "r²SCAN+rVV10": 2.28, "optB88-vdW": 2.18, "RPBE": 2.36, "range": "0.18 eV, 8% of their mean size (0.10 eV without RPBE)", "signs": "agree"}, "doubts": ["Some of these results are doubtful; see the notes after them."], "notes_on_the_results": {"doubts": ["AlH2F* is 1.18 eV higher in rev-vdW-DF2 in the lowest pose found with no bond past the usual limit.", "AlH2* is 0.18 eV higher in rev-vdW-DF2 in the lowest pose found with no bond past the usual limit."]}, "run_times": ["a search for a fragment's poses with the learned potential PET-MAD (68 atoms): 165 s on 16 vCPUs (AMD EPYC).", "a search for a step's saddles with the learned potential PET-MAD (68 atoms): 495 s on 16 vCPUs (AMD EPYC)."]}